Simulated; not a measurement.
{"property": "capture of carriers at a defect's level", "host": "monoclinic HfO₂", "formula": "HfO2", "space_group": "P2_1/c", "defect": "W on a site of Hf next to Y on a site of Hf", "symbol": "W_Hf–Y_Hf", "level": "(0/-1)", "series": ["Capture at the levels of W_Hf–Y_Hf in monoclinic HfO₂", "Capture at the (0/-1) level of W_Hf in monoclinic HfO₂, alone and with a neighbouring defect", "Capture at the (0/-1) level of Y_Hf in monoclinic HfO₂, alone and with a neighbouring defect"], "method": "Every value is calculated by DFT, and not measured, in our plane-wave PAW DFT code. Each is under its method's name: the screened hybrid HSE06; DD-r²SCAN, which is r²SCAN with a share of 1/ε∞ = 0.22 of unscreened exact exchange; the middle-range hybrid HISS; or plain r²SCAN, whose gap is too narrow. The cell has 144 sites, on r²SCAN's lattice, with one mean-value k-point and smooth cutoffs centred on 510 eV (HSE06 and HISS) and 540 eV (DD-r²SCAN and r²SCAN). Each charge's start came from a search of many sites, shapes and spins in r²SCAN and HSE06, on an earlier build. HSE06 relaxed those starts. To find two states that a downhill path joins, one charge's structure is then given the other charge and relaxed. Each method relaxed both states at those spins, and followed each along the line through the minima, with closed shells kept unpolarised. Lower electronic states were searched for at both minima's structures, and not at the other points. The points take a looser SCF tolerance than the default, which moved a test's energy by under 0.2 meV. Where the carrier leaves its orbital on the defect, the difference of the two curves is extended as a straight line. Levels have Kumagai and Oba's correction (Phys. Rev. B 89, 195205), and count from that method's own band edges. The ions beyond the cell are added, as a second vibration that a point charge displaces, to the relaxation energies, Huang–Rhys factors, light, barriers and cross-sections. Cross-sections follow Alkauskas, Yan and Van de Walle (Phys. Rev. B 90, 075202), on each method's anharmonic curves. All take HSE06's electron–phonon coupling with the bands within 26 meV of the edge, uncorrected for the cell's charge, and a point charge's Sommerfeld factor at HSE06's harmonic mean mass. That analysis is by our own code. There is no spin–orbit coupling, dispersion term, vibrational entropy or narrowing of the gap by vibrations.", "lab_check": {"result": "This kind missed most of the marks that were set before it was compared with measurements. Only its levels passed. The figures are HSE06's, mostly for Si, Ge and GaN, and no gate oxide or silicon nitride was checked.", "levels": "Passed in HSE06 and DD-r²SCAN, and missed in the other two. 55 of 57 were found, and missed by 0.13 eV on average (10% of the gap), and by up to 0.67. DD-r²SCAN's missed by 0.13, HISS's by 0.18 and r²SCAN's by 0.28. Differences within a host missed by 0.14 eV, which is 90% of their mean size, though those over 0.2 eV had the right sign in 93% of pairs. The only three in oxides (Ga₂O₃ and ZnO) were all about 0.4 eV too shallow (34 to 71% of their depth). HSE06's gaps of GaN and AlN are 8% too narrow, and the other hybrids' 5 to 16% too wide. Oxides' gaps may be further off.", "relaxation_energies": "Missed. 20 were too large by 0.17 eV on average (53% of the measured mean), as an offset and not a factor, and the other hybrids' were larger still. In GaN about 0.07 eV of that comes from how the measured ones are defined. Changes within a host were good to 28%, and those over 0.1 eV had the right sign in 96% of pairs. Ten phonon energies were 37% too low, largely as they leave out the ions beyond the cell.", "light": "Missed. All 16 energies were too low, by 0.45 eV on average (17%; DD-r²SCAN's missed by 12% and HISS's by 11%) and by up to 1.3 in ZnO, though changes over 0.2 eV within a host all had the right sign. Ten widths in GaN were within 11% on average, but their order was unreliable.", "cross_sections": "Missed badly. 30 of 44 got a value. The 16 that release under three times their relaxation energy were off by a median factor of 10, and by up to 10⁵. The other 14 were off by a median factor of about 6,000, and by up to 10¹⁰ or more, nearly all too low, as were all 7 at attractive centres.", "barriers": "Missed. The cross-sections' own had a value for only 11, which missed by 0.02 eV on average, or as much as their size. Of the 16 classical barriers on the curves, 8 were under 0.1 eV, and the rest were 0.12 to 2.3 eV. So a high barrier or a small cross-section here doesn't show that the real capture is slow."}, "known_error": "A random sample, of 69 levels of 25 defects, was repeated in HSE06 in a cell about twice as large, at one k-point. In gaps over 2 eV the levels moved by 0.3% of the gap on average, the relaxation energies by 1.5% of their mean and the barriers by 5% of theirs. In narrower gaps those were 1.3%, 7% and 27%, the last mostly in a few cases. Cross-sections typically moved under twofold, but at worst by over 10⁵ (in Ge). By the later, fuller set of those repeats, about one in nine distances between the minima, and one in seven Huang–Rhys factors, moved by 10% or more. Searching 26 crossings in all coordinates changed their barriers by about 20% of their mean, and lowered 5 by over 0.1 eV. In a small cell, VASP's HSE06 repeated 172 sums of the two relaxation energies to 0.3% of their mean in the wider gaps, and to 0.5% in the narrower. In one more it ended in another electronic state, and was 55% higher. A barrier that rests on an extended curve is rough. Searching 61 defects again, with three times the random moves, found a lower state at 7 of their 183 stable charges (4%).", "definitions": "Q is the mass-weighted distance along the straight line from the higher charge's minimum (x = 0) to the lower's (x = 1). A charge's relaxation energy is its energy at the other's structure above its own minimum. Its phonon energy is from the cell's curvature along Q about that minimum, and its Huang–Rhys factor counts the phonons in its relaxation. A barrier on the curves is the least classical energy at which the two states meet, with the carrier at its band's edge. Tunnelling or a crossing off the line can make a real activation energy far lower, and a repulsive centre's field adds to it. Marcus's is (released − λ)²/4λ, for the mean relaxation energy λ, where the two are within twofold. A capture is inverted if it releases more than the final charge's relaxation energy. Light's energies are vertical ones, between the level and that band's edge. They're given where they lie in the gap and both charges keep the carrier on the defect, and don't show that it glows. A width is at half height, for a Gaussian. It takes one vibration along the line for all those in the cell, and so is narrower than they would give wherever soft and stiff ones both take part. A cross-section is for direct capture by many phonons alone, into one final structure, and is the coefficient over √(3kT/m), with the density-of-states mass. It leaves out capture through excited or hydrogen-like states, other vibrations, Auger capture and light, so a real one can be far larger. The carrier is taken to be in its band, though many oxides trap holes by themselves. A host's atom between the sites, with an empty site beside it, has sometimes just swung aside by about 1 Å, with its bonds whole. A small v is a vacancy.", "notes_with_values_in_HSE06_unless_they_name_another_method": ["In this host HSE06 traps a hole with no defect, about 0.11 eV from its band's edge. So a defect binds one only by as much as its level is deeper than that."], "band_gap_eV": {"HSE06": 5.72, "DD-r²SCAN": 6.58, "HISS": 6.58, "r²SCAN": 4.59}, "level_above_valence_band_eV": {"HSE06": 3.73, "DD-r²SCAN": 4.02, "HISS": 4.16, "r²SCAN": 3.03}, "distance_between_the_minima_u½Å": {"HSE06": 1.72, "DD-r²SCAN": 1.74, "HISS": 1.68, "r²SCAN": 1.67}, "longest_move_of_an_atom_Å": {"HSE06": 0.1, "DD-r²SCAN": 0.1, "HISS": 0.1, "r²SCAN": 0.1}, "part_of_each_relaxation_energy_from_ions_beyond_the_cell_eV": 0.28, "states": [{"charge": 0, "net_spin_μB": 1, "structure_in_HSE06": "One W lies on a 7-fold site of Hf, with 7 O at 1.92 to 2.22 Å. One Y lies on a 7-fold site of Hf, with 7 O at 2.15 to 2.34 Å. Those two atoms are 3.31 Å apart.", "relaxation_energy_eV": {"HSE06": 0.95, "DD-r²SCAN": 0.98, "HISS": 1.02, "r²SCAN": 0.87}, "phonon_energy_meV": {"HSE06": 45, "DD-r²SCAN": 46, "HISS": 48, "r²SCAN": 43}, "Huang_Rhys_factor": {"HSE06": 18.0, "DD-r²SCAN": 19.0, "HISS": 19.0, "r²SCAN": 17.0}}, {"charge": -1, "net_spin_μB": 2, "structure_in_HSE06": "One W lies on a 7-fold site of Hf, with 7 O at 1.99 to 2.19 Å. One Y lies on a 7-fold site of Hf, with 7 O at 2.16 to 2.36 Å. Those two atoms are 3.31 Å apart.", "relaxation_energy_eV": {"HSE06": 0.98, "DD-r²SCAN": 1.03, "HISS": 1.06, "r²SCAN": 0.88}, "phonon_energy_meV": {"HSE06": 44, "DD-r²SCAN": 45, "HISS": 47, "r²SCAN": 42}, "Huang_Rhys_factor": {"HSE06": 19.0, "DD-r²SCAN": 20.0, "HISS": 20.0, "r²SCAN": 18.0}}], "electron_capture": {"reaction": "W_Hf–Y_Hf(0) + e⁻ → W_Hf–Y_Hf(-1)", "centre": "neutral", "energy_released_eV": {"HSE06": 1.99, "DD-r²SCAN": 2.56, "HISS": 2.42, "r²SCAN": 1.56}, "Marcus's_barrier_eV": {"HSE06": 0.28, "DD-r²SCAN": 0.6, "HISS": 0.45, "r²SCAN": 0.13}, "emitted_light_eV": {"HSE06": 1.02, "DD-r²SCAN": 1.53, "HISS": 1.35, "r²SCAN": 0.67}, "its_width_at_0_K_eV": {"HSE06": 0.55, "DD-r²SCAN": 0.57, "HISS": 0.59, "r²SCAN": 0.52}, "absorbed_light_that_frees_the_carrier_eV": {"HSE06": 2.94, "DD-r²SCAN": 3.54, "HISS": 3.44, "r²SCAN": 2.43}, "direct_multiphonon_cross_section_at_300_K_cm²": {"HSE06": 3.4e-18, "DD-r²SCAN": 1.1e-20, "HISS": 1.5e-19, "r²SCAN": 5.8e-17}, "its_range_among_the_hybrids_in_decades": 2.5, "in_HSE06": {"coupling_eV_per_u½Å": 0.012, "coupling_taken_at": "W_Hf–Y_Hf(-1)", "Sommerfeld_factor_at_300_K": 1.0, "coefficient_at_300_K_cm³_per_s": 3.2e-11, "cross_section_cm²": {"150 K": 2e-18, "450 K": 7.4e-18}, "its_activation_energy_near_300_K_eV": 0.04}}, "hole_capture": {"reaction": "W_Hf–Y_Hf(-1) + h⁺ → W_Hf–Y_Hf(0)", "centre": "attractive", "energy_released_eV": {"HSE06": 3.73, "DD-r²SCAN": 4.02, "HISS": 4.16, "r²SCAN": 3.03}, "barrier_rests_on_an_extended_curve_in": "HSE06, DD-r²SCAN, HISS and r²SCAN", "barrier_on_the_curves_eV": {"DD-r²SCAN": "over 2.5", "HISS": "over 2.5"}, "Marcus's_barrier_eV": {"HSE06": 1.99, "DD-r²SCAN": 2.26, "HISS": 2.32, "r²SCAN": 1.32}, "emitted_light_eV": {"HSE06": 2.78, "DD-r²SCAN": 3.04, "HISS": 3.13, "r²SCAN": 2.16}, "its_width_at_0_K_eV": {"HSE06": 0.53, "DD-r²SCAN": 0.53, "HISS": 0.56, "r²SCAN": 0.51}, "absorbed_light_that_frees_the_carrier_eV": {"HSE06": 4.7, "DD-r²SCAN": 5.05, "HISS": 5.22, "r²SCAN": 3.91}, "doubts_on_the_cross_section": "In HSE06 the capture releases over three times its relaxation energy, where one vibration gives far too little, and other routes usually take over. An attractive centre often captures much faster through its hydrogen-like states.", "direct_multiphonon_cross_section_at_300_K_cm²": {"HSE06": "under 1e-24", "DD-r²SCAN": "under 1e-24", "HISS": "under 1e-24", "r²SCAN": 1e-24}, "in_HSE06": {"coupling_eV_per_u½Å": 0.027, "coupling_taken_at": "W_Hf–Y_Hf(0)", "Sommerfeld_factor_at_300_K": 15.0}}, "agreement_between_methods": {"the_level_lies": {"in the gap's upper half": "HSE06, DD-r²SCAN, HISS and r²SCAN"}, "the_lower_barrier_on_the_curves_is": {"the electron's": "HSE06, DD-r²SCAN, HISS and r²SCAN"}, "the_electron's_capture_is": {"inverted": "HSE06, DD-r²SCAN, HISS and r²SCAN"}, "the_hole's_capture_is": {"inverted": "HSE06, DD-r²SCAN, HISS and r²SCAN"}, "range_of_λ_among_the_hybrids_as_percent_of_its_mean": 8}, "atoms_in_HSE06": {"orbital_that_takes_the_carrier": "By Löwdin's projections at x = 0.5 and one k-point, which can make like atoms differ, it has 68% on W1 (mostly d) and 7% on O2 (mostly p), and 1% on the half of the atoms that is furthest from the defect.", "bonds_and_near_distances_that_change_most_Å_from_0_to_-1": ["O2–W1 1.926 → 2.065", "Hf3–O2 2.157 → 2.044", "O1–W1 1.916 → 1.993", "O4–W1 2.102 → 2.177", "Hf2–O1 2.103 → 2.028", "Hf1–O2 2.174 → 2.101"], "columns": "atom | place at x = 0, in Å from the defect's middle | move to x = 1, in Å | moments at x = 0 and 1, in μB | Bader charges likewise", "nearest_atoms": ["W1 | -1.22 0.22 -1.09 | -0.05 -0.04 0.01 | 0.76 1.51 | 2.87 2.49", "Y1 | 1.22 -0.22 1.09 | 0.00 0.01 -0.02 | 0.01 0.01 | 2.27 2.26", "O1 | 0.31 -0.92 -0.94 | 0.08 0.01 0.00 | 0.04 0.05 | -1.27 -1.32", "O2 | -0.11 1.63 -1.79 | 0.06 0.05 -0.03 | 0.02 0.06 | -1.27 -1.32", "O3 | -0.63 0.84 0.66 | 0.03 0.04 0.01 | 0.02 0.04 | -1.29 -1.32", "O4 | -2.81 1.25 -0.19 | -0.07 0.04 0.06 | 0.01 0.04 | -1.35 -1.38", "O5 | -1.84 -1.26 -2.47 | -0.03 -0.04 -0.05 | 0.03 0.04 | -1.36 -1.38", "O6 | 0.04 -1.86 1.83 | -0.01 0.01 0.00 | 0.00 0.00 | -1.36 -1.37", "O7 | -2.32 1.18 -2.68 | -0.04 0.00 0.00 | 0.01 0.03 | -1.36 -1.38", "O8 | -2.29 -1.33 0.08 | -0.01 -0.03 0.00 | 0.01 0.03 | -1.38 -1.38", "O9 | 1.95 1.29 2.56 | 0.00 0.01 0.00 | 0.00 0.00 | -1.41 -1.42", "O10 | 2.80 -1.42 0.02 | 0.04 0.00 0.01 | 0.00 0.00 | -1.42 -1.42", "O11 | 2.37 1.36 -0.16 | 0.02 0.01 0.00 | 0.00 0.00 | -1.41 -1.41", "O12 | 2.41 -1.34 2.77 | 0.00 0.01 0.00 | 0.00 0.00 | -1.41 -1.42", "Hf1 | -0.81 2.34 -3.72 | 0.02 -0.03 0.04 | 0.01 0.02 | 2.77 2.77", "Hf3 | 1.69 2.78 -1.52 | -0.04 -0.02 -0.01 | 0.01 0.01 | 2.77 2.76"]}, "curves_in_HSE06": {"columns": "x | Q in u½Å | the cell's energy in eV above its own minimum, of W_Hf–Y_Hf(0) | of W_Hf–Y_Hf(-1). Brackets mark a point that the curve leaves out, as one charge's electrons are changing their state there or before it, and a dash one that wasn't obtained.", "points": ["-1.80 | -3.09 | 2.619 | –", "-1.35 | -2.32 | 1.416 | (3.507)", "-0.45 | -0.78 | 0.148 | 1.467", "0.00 | 0.00 | 0.000 | 0.692", "0.25 | 0.43 | 0.043 | 0.388", "0.50 | 0.86 | 0.171 | 0.171", "0.75 | 1.29 | 0.379 | 0.043", "1.00 | 1.72 | 0.663 | 0.000", "1.45 | 2.50 | 1.356 | 0.138", "1.94 | 3.34 | (2.361) | 0.599", "2.44 | 4.21 | – | 1.401", "2.97 | 5.10 | – | 2.605"]}, "host_crystal": {"primitive_cell_Å": ["5.1136 0.0000 -0.0068", "0.0000 5.1816 0.0000", "-0.8647 0.0000 5.2237"], "supercell_matrix": [[-1, 2, -1], [1, 2, 1], [2, -1, -1]], "nearest_image_Å": 12.4, "means_over_directions_in_r²SCAN": {"optical_permittivity": 4.55, "static_permittivity": 17.6, "mean_longitudinal_optical_phonon_meV": 83}, "masses_of_one_band_and_valley_in_HSE06": {"electron": {"density_of_states": 1.6, "harmonic_mean": 1.3}, "hole": {"density_of_states": 3.1, "harmonic_mean": 2.7}}}, "run_times": ["HSE06 relaxation and search for lower electronic states in our DFT code, 3 runs (144 atoms): 32 to 64 s each on one H100.", "HSE06 in our DFT code: both charges' relaxations, the points of both curves, and the searches for lower electronic states (144 atoms): 312 s on one H100.", "HSE06 relaxation of the perfect supercell, and band edges in the primitive cell, in our DFT code (144 atoms): 19 s on one H200.", "HSE06 electron–phonon couplings with the band edges in our DFT code (144 atoms): 231 s on one H100.", "DD-r²SCAN in our DFT code: both charges' relaxations, the points of both curves, and the searches for lower electronic states (144 atoms): 417 s on one H100.", "DD-r²SCAN relaxation of the perfect supercell, and band edges in the primitive cell, in our DFT code (144 atoms): 17 s on one H200.", "HISS in our DFT code: both charges' relaxations, the points of both curves, and the searches for lower electronic states (144 atoms): 399 s on one H100.", "HISS relaxation of the perfect supercell, and band edges in the primitive cell, in our DFT code (144 atoms): 49 s on one H200.", "r²SCAN in our DFT code: both charges' relaxations, the points of both curves, and the searches for lower electronic states (144 atoms): 1,737 s on 32 vCPUs (AMD EPYC 9755).", "r²SCAN relaxation of the perfect supercell, and band edges in the primitive cell, in our DFT code (144 atoms): 20 s on 32 vCPUs (AMD EPYC)."]}